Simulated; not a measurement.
{"formula": "RhCu2", "space_group": "P-3m1", "property": "relaxed structure and formation energy", "method": {"name": "r²SCAN", "program": "dft", "known_error": "On alloys and other crystals with few anions or none in our tests, it missed measured formation enthalpies by 0.05 eV per atom and volumes by 1.5% on average. Its competing phases and elements may have used any of our builds. Put on one zero, their energies agreed within 0.13 meV per atom in nine of ten, but about one magnetic run in fifty ended in another state."}, "notes": ["A learned potential took the relaxation's first steps, and DFT finished it. No distortion of lower symmetry was looked for, except any that an order of spins or orbitals brings, so the crystal may be unstable against one.", "The hull is built from a list of measured and predicted phases of these elements, in the same method. Most of those were relaxed by a learned potential and then loosely by DFT, which in a few left the potential's cell as it was.", "In our tests the cohesive energies of 22 transition metals missed by 0.4 eV per atom on average, and a compound carries its elements' errors in proportion.", "The states at the Fermi level are averaged over about 0.1 eV.", "The formation energy is relative to fcc Rh and fcc Cu.", "Our list of phases has no other structure of this formula, so none was compared."], "caution": "Some of these results are doubtful; see the notes after them.", "structure": {"cell": {"a": 2.617, "c": 6.279}, "sites": [["Rh", "1a", 0, 0, 0], ["Cu", "2d", "1/3", "2/3", 0.3408]], "relaxed_in": "r²SCAN", "before_relaxation": {"source": "a calculated one from the Alexandria database", "space_group": "P-3m1", "cell": {"a": 2.655, "c": 6.349}, "sites": [["Rh", "1a", 0, 0, 0], ["Cu", "2d", "1/3", "2/3", 0.3401]]}}, "values": {"formation_energy_eV_per_atom": 0.034, "energy_above_hull_meV_per_atom": 34, "cohesive_energy_eV_per_atom": 4.38, "band_gap_eV": 0.0, "states_at_fermi_level_per_eV_per_atom": 0.54, "unenhanced_sommerfeld_coefficient_mJ_per_K2_per_mol_of_atoms": 1.28, "density_g_per_cm3": 10.25, "volume_Å3_per_atom": 12.42, "magnetic_order": "antiferromagnetic", "kind_of_order_is_decided_in_this_method": false, "net_moment_μB_per_formula_unit": 0.0, "dimensions_of_bonding": 3, "is_polar": false, "nearest_neighbours_Å": {"Cu–Cu": 2.51, "Rh–Rh": 2.62}, "neighbours": {"Rh": "6 Rh at 2.62 Å and 6 Cu at 2.62 Å [cuboctahedron]", "Cu": "9 Cu (3 at 2.51 and 6 at 2.62 Å) and 3 Rh at 2.62 Å [cuboctahedron]"}, "lowest_mixture_of_other_formulas": [{"formula": "Cu", "share_of_atoms": 0.667}, {"formula": "Rh", "share_of_atoms": 0.333}], "energy_above_that_mixture_meV_per_atom": 34}, "notes_on_the_results": {"notes": ["The relaxed crystal is itself among the listed phases, one from Alexandria.", "The magnetic order is undecided, since the lowest states are too close to rank with confidence. DFT often gives a metal weak moments that the real one lacks, so this one's may not be real."]}, "run_times": {"relaxation_and_ground_state": ["The learned potential PET-MAD, first guess at the structure, which DFT may not use (3 atoms): 15 s on 4 vCPUs (AMD EPYC).", "r²SCAN single point, 8 runs: from 6 s (3 atoms, 243 k-points, spin-polarised) to 17 s (6 atoms, 900 k-points, spin-polarised, light settings) on 4 vCPUs (AMD EPYC), summing to 79 s.", "r²SCAN single point, 2 runs (6 atoms, spin-polarised): 14 s (3,528 k-points) and 18 s (972 k-points, light settings) on 16 vCPUs (AMD EPYC).", "r²SCAN relaxation, 2 runs (3 atoms, 1,125 k-points, spin-polarised, 6 steps): 15 to 16 s each on 4 vCPUs (AMD EPYC).", "r²SCAN relaxation, 3 runs (spin-polarised): from 19 s (3 atoms, 6,561 k-points, 4 steps) to 28 s (3 atoms, 7,056 k-points, 6 steps) on 16 vCPUs (AMD EPYC), summing to 75 s.", "r²SCAN single point, 2 runs (spin-polarised, light settings): 25 s (6 atoms, 896 k-points) and 42 s (12 atoms, 512 k-points) on 16 vCPUs (AMD EPYC).", "r²SCAN single point with band energies (6 atoms, 3,528 k-points, bands at 308 k-points, spin-polarised): 23 s on 16 vCPUs (AMD EPYC).", "Together these used 61 vCPU-minutes."]}}